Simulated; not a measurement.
{"material": "amorphous SiO₂/largely crystalline HfO₂ with an oxide layer of 75% Eu and 25% Ga", "family": "dipole layers between amorphous silica and largely crystalline hafnia", "design": {"dopant": "Ga", "codopant": "Eu", "share": 75}, "added_cations_1e14_per_cm2": {"Eu": 5.44, "Ga": 1.81}, "method": "Learned potentials made this structure. NEP89 quenched the two films, and PET-MAD relaxed them, and then, with every mass set to 25 u, melted the middle of the stack at 5000 K, held it at 3200 K for 4.5 ps, cooled it to 1400 K in 9 ps and then to 100 K, and relaxed it. r²SCAN in VASP at 420 eV (PAW, Γ point, dipole correction) then relaxed it for up to 12 steps, towards 0.12 eV/Å. Atoms tagged 0 stayed where the potentials put them, and those tagged 2 moved as one body. A threshold shift is the vacuum step of a blank, which is the same stack with a layer of HfO₂, less this stack's. The learned potential is poor for open 4f shells, so it melted Y in place of Eu, and only the DFT relaxation tells the two apart. There Eu is trivalent, with its 4f electrons held in the core, so their levels are left out of the gap. Our DFT code has no PAW file of Eu, Gd or Yb with 4f in the core, so VASP calculated these cells. The undoped ones are our DFT code's.", "check_against_measurements": "This method missed its check: for six elements, differences between mean shifts were 0.32 V off, where 0.25 was allowed and predicting no change gives 0.44. That supports a large change's direction, and not its size. The other quantities are unchecked. No measured shift was compared for Eu. No measured shift was compared for Ga.", "limits": "There is no silicon channel, gate metal or fixed charge, and the layer was put at the interface by hand. The potentials have no explicit long-range electrostatics. PET-MAD's energies favour large dipoles more than r²SCAN's do, so it probably exaggerates differences between layers. The slab's free faces can set its gap. The melt's height is fixed by an assumed volume for each oxide, which the added thickness mostly repeats.", "note": "This is one small glass. Its step scatters from glass to glass by 0.6 to 1.2 V, depending on the layer, so only the mean of many is a prediction. A state's shares are of its weight inside VASP's PAW spheres, and another division would give other shares.", "zero_of_the_shifts": "The blank only adds HfO₂ to HfO₂, which should shift nothing, yet its vacuum step lies 0.26 ± 0.05 V from that of the stack with no layer, for an unknown cause. So the zero of these shifts is unsure by about that much, and those from the blank were mostly more negative than the measured ones.", "threshold_shift_of_all_cells_V": {"mean": -0.338, "standard_error": 0.074, "cells": 128, "mean_from_the_stack_with_no_layer": -0.073}, "r2SCAN": {"vacuum_step_hafnia_less_silica_eV": -1.818, "slab_gap_eV": 4.261, "highest_filled_state_shares": {"O": 0.89, "Si": 0.01, "Hf": 0.0, "Ga": 0.0, "Eu": 0.1}, "lowest_empty_state_shares": {"O": 0.25, "Si": 0.01, "Hf": 0.23, "Ga": 0.06, "Eu": 0.45}, "threshold_shift_V": -0.088, "largest_force_left_eV_per_angstrom": 0.194, "dopants": {"Eu": {"effective_coordination_number": 4.79, "oxygen_bond_angstrom": 2.27, "share_of_its_oxygens_on_Si": 0.45, "share_of_its_oxygens_on_Hf": 0.5}, "Ga": {"effective_coordination_number": 4.41, "oxygen_bond_angstrom": 1.906, "share_of_its_oxygens_on_Si": 0.22, "share_of_its_oxygens_on_Hf": 0.56}}, "Si_O_Si_bridges": 42, "oxygens_on_one_Si": 12, "O_O_bonds": 0}, "structure_from_the_learned_potentials": {"cell_angstrom": [10.5, 10.5, 29.0], "elements": "O O O O O Si O Si O O O O Si O Si O Si O Si O O O O Si O Si Si Si O Si O O O Si O Si Si O Si Si O O Si O O Si O Si O O O O O O O Si Si O O O O Si O O O O O O Si O O Si O Hf O O O O Hf Hf O O Hf O O Hf O O Hf O Hf O O O O O Hf O Hf O O O O O O O Hf O O O Hf Hf Hf O O Hf O Hf Hf O O O Hf Hf Hf O O O O O O Hf Hf Hf O O Hf O O O O O O Hf O O Ga Eu Eu O O O O O Eu Eu O O O O Ga O Eu Eu", "tags": "00010111010101100110000000010110111000000010110111001100010111111011110112222121121122112121222212112222122121122112121222111122211211121111121211111111111111111111", "positions_angstrom": [[1.98, 3.914, 7.972], [7.871, 2.614, 8.09], [5.545, 5.747, 6.594], [5.302, 8.13, 10.404], [4.013, 0.08, 6.014], [2.374, 2.291, 11.506], [4.04, 5.505, 10.75], [0.855, 4.907, 11.679], [9.98, 6.447, 5.213], [9.126, 1.775, 13.566], [4.756, 4.007, 8.362], [5.05, 9.824, 12.343], [0.583, 4.335, 8.702], [7.263, 9.703, 9.611], [4.215, 8.815, 11.373], [0.914, 9.46, 8.952], [7.845, 2.907, 6.475], [1.122, 3.3, 11.842], [2.108, 10.436, 9.568], [8.814, 4.104, 5.954], [8.344, 1.584, 5.64], [6.611, 7.559, 8.271], [1.002, 4.284, 5.559], [5.262, 9.753, 6.63], [1.362, 9.98, 6.438], [8.335, 0.04, 6.162], [10.143, 5.045, 6.053], [8.44, 0.304, 13.48], [5.351, 8.254, 6.007], [6.453, 2.772, 16.33], [9.427, 8.709, 10.916], [2.798, 0.661, 8.266], [10.058, 5.651, 12.235], [8.558, 9.996, 10.544], [3.076, 1.802, 12.875], [9.176, 7.733, 5.851], [5.084, 4.227, 6.792], [10.095, 8.07, 7.148], [2.203, 3.553, 6.384], [0.196, 9.522, 7.503], [6.27, 3.27, 6.224], [4.989, 9.603, 8.217], [7.022, 3.252, 11.773], [9.394, 0.018, 7.417], [9.218, 0.797, 9.832], [4.569, 4.117, 10.025], [2.123, 1.965, 6.079], [3.66, 5.992, 12.271], [8.279, 2.957, 10.774], [6.024, 4.027, 10.762], [6.756, 10.362, 6.501], [8.835, 9.25, 5.233], [3.649, 7.629, 12.316], [0.081, 7.292, 14.763], [10.26, 2.956, 8.875], [2.582, 0.539, 6.667], [6.294, 7.138, 6.724], [3.086, 9.493, 10.459], [7.734, 7.048, 6.043], [7.71, 4.069, 13.161], [6.214, 2.125, 12.546], [8.683, 3.186, 14.196], [9.918, 4.085, 14.706], [2.114, 5.562, 12.524], [1.689, 1.095, 10.616], [10.331, 5.324, 7.655], [3.518, 2.979, 10.524], [0.91, 5.134, 10.056], [8.862, 2.311, 9.388], [4.511, 5.514, 13.597], [3.7, 4.014, 5.976], [6.052, 8.777, 9.149], [6.837, 5.137, 18.125], [1.656, 7.358, 22.26], [5.154, 0.675, 23.787], [10.406, 0.988, 21.961], [5.153, 3.482, 23.725], [1.659, 4.903, 19.425], [8.657, 2.108, 22.255], [5.102, 0.995, 18.324], [10.461, 2.121, 18.135], [1.654, 0.675, 23.783], [3.367, 3.624, 19.568], [6.856, 7.641, 18.23], [5.157, 8.735, 23.734], [5.157, 7.359, 22.264], [7.872, 2.726, 15.555], [6.937, 10.478, 18.15], [3.407, 10.024, 23.359], [3.734, 10.019, 17.872], [10.408, 10.026, 23.357], [10.035, 4.888, 17.794], [3.405, 0.99, 21.967], [8.656, 5.923, 23.785], [5.151, 5.922, 23.787], [6.91, 8.767, 21.782], [1.597, 0.807, 17.981], [10.406, 6.242, 21.965], [8.641, 1.021, 18.573], [3.289, 7.444, 18.244], [1.654, 5.922, 23.781], [3.405, 6.242, 21.965], [1.652, 3.482, 23.72], [6.905, 6.243, 21.972], [5.123, 10.137, 19.918], [3.399, 3.512, 21.77], [10.403, 4.771, 23.35], [5.111, 7.616, 20.104], [10.405, 8.762, 21.779], [10.474, 7.513, 17.986], [10.451, 3.692, 19.539], [3.402, 4.772, 23.351], [5.154, 2.108, 22.258], [8.596, 2.364, 20.064], [7.213, 7.601, 13.556], [6.907, 10.025, 23.363], [5.171, 2.334, 19.948], [1.654, 2.107, 22.251], [6.87, 9.022, 19.682], [1.659, 8.733, 23.729], [8.654, 3.484, 23.724], [10.401, 3.513, 21.767], [10.316, 5.622, 15.86], [5.158, 6.282, 18.446], [10.363, 8.871, 19.638], [1.583, 7.639, 20.114], [6.904, 3.516, 21.772], [6.906, 0.993, 21.974], [8.657, 8.734, 23.737], [3.223, 2.063, 18.115], [5.364, 1.57, 16.202], [6.904, 4.773, 23.356], [6.855, 3.817, 19.691], [3.42, 8.92, 19.688], [8.668, 10.139, 20.022], [8.66, 0.676, 23.784], [8.527, 6.274, 18.378], [1.633, 10.108, 19.546], [5.128, 4.897, 20.015], [5.716, 4.072, 15.74], [4.74, 9.405, 14.875], [3.414, 8.766, 21.778], [8.71, 7.599, 20.048], [8.657, 7.361, 22.265], [9.508, 9.697, 14.014], [7.98, 10.495, 11.98], [6.132, 9.049, 13.723], [6.579, 5.954, 14.866], [10.234, 9.043, 15.956], [8.656, 4.866, 19.89], [8.433, 6.32, 16.204], [1.623, 10.062, 16.323], [7.066, 0.073, 14.326], [4.888, 6.662, 16.226], [3.436, 8.59, 16.223], [3.631, 4.937, 15.737], [1.789, 5.944, 16.498], [3.887, 4.7, 17.882], [1.631, 2.478, 20.135], [6.914, 2.54, 17.938], [1.619, 6.451, 18.407], [10.004, 10.138, 17.91], [4.869, 1.089, 13.789], [9.405, 7.618, 12.751]]}, "structure_after_r2SCAN": {"cell_angstrom": [10.5, 10.5, 29.0], "elements": "O O O O O Si O Si O O O O Si O Si O Si O Si O O O O Si O Si Si Si O Si O O O Si O Si Si O Si Si O O Si O O Si O Si O O O O O O O Si Si O O O O Si O O O O O O Si O O Si O Hf O O O O Hf Hf O O Hf O O Hf O O Hf O Hf O O O O O Hf O Hf O O O O O O O Hf O O O Hf Hf Hf O O Hf O Hf Hf O O O Hf Hf Hf O O O O O O Hf Hf Hf O O Hf O O O O O O Hf O O Ga Eu Eu O O O O O Eu Eu O O O O Ga O Eu Eu", "tags": "00010111010101100110000000010110111000000010110111001100010111111011110112222121121122112121222212112222122121122112121222111122211211121111121211111111111111111111", "positions_angstrom": [[1.98, 3.914, 7.972], [7.871, 2.614, 8.09], [5.545, 5.747, 6.594], [5.378, 8.147, 10.418], [4.013, 0.08, 6.014], [2.242, 2.321, 11.466], [3.835, 5.555, 10.527], [0.718, 4.868, 11.627], [9.98, 6.447, 5.213], [8.933, 1.75, 13.322], [4.756, 4.007, 8.362], [4.921, 9.818, 12.28], [0.583, 4.335, 8.702], [7.246, 9.807, 9.379], [4.181, 8.783, 11.288], [0.914, 9.46, 8.952], [7.845, 2.907, 6.475], [0.936, 3.263, 11.744], [2.098, 10.428, 9.544], [8.814, 4.104, 5.954], [8.344, 1.584, 5.64], [6.611, 7.559, 8.271], [1.002, 4.284, 5.559], [5.262, 9.753, 6.63], [1.362, 9.98, 6.438], [8.335, 0.04, 6.162], [10.143, 5.045, 6.053], [8.311, 0.256, 13.22], [5.351, 8.254, 6.007], [6.138, 2.662, 16.029], [9.354, 8.72, 10.627], [2.798, 0.661, 8.266], [9.888, 5.535, 12.162], [8.489, 10.023, 10.37], [2.887, 1.994, 12.908], [9.176, 7.733, 5.851], [5.084, 4.227, 6.792], [10.095, 8.07, 7.148], [2.203, 3.553, 6.384], [0.196, 9.522, 7.503], [6.27, 3.27, 6.224], [4.989, 9.603, 8.217], [6.893, 3.271, 11.667], [9.394, 0.018, 7.417], [9.212, 0.866, 9.856], [4.441, 4.135, 9.962], [2.123, 1.965, 6.079], [3.505, 5.98, 12.062], [8.176, 3.051, 10.692], [5.858, 4.098, 10.758], [6.756, 10.362, 6.501], [8.835, 9.25, 5.233], [3.502, 7.609, 12.175], [-0.109, 7.276, 14.468], [10.26, 2.956, 8.875], [2.582, 0.539, 6.667], [6.294, 7.138, 6.724], [3.092, 9.449, 10.347], [7.734, 7.048, 6.043], [7.524, 4.08, 13.05], [6.155, 2.06, 12.378], [8.484, 3.12, 14.026], [9.737, 3.966, 14.549], [1.995, 5.5, 12.48], [1.677, 1.037, 10.641], [10.331, 5.324, 7.655], [3.392, 3.011, 10.503], [0.879, 5.17, 10.036], [8.843, 2.359, 9.379], [4.422, 5.41, 13.263], [3.7, 4.014, 5.976], [6.058, 8.792, 9.115], [6.414, 5.043, 17.634], [1.19, 7.251, 21.793], [4.687, 0.568, 23.321], [9.939, 0.882, 21.495], [4.686, 3.375, 23.259], [1.254, 4.766, 19.038], [8.19, 2.001, 21.788], [4.636, 0.849, 17.938], [9.97, 2.062, 17.72], [1.187, 0.568, 23.316], [2.939, 3.503, 19.103], [6.412, 7.536, 17.785], [4.691, 8.628, 23.267], [4.69, 7.252, 21.798], [7.601, 2.643, 15.328], [6.494, 10.383, 17.774], [2.94, 9.917, 22.893], [3.292, 9.891, 17.475], [9.941, 9.919, 22.891], [9.673, 4.865, 17.456], [2.939, 0.883, 21.501], [8.19, 5.816, 23.318], [4.685, 5.815, 23.321], [6.443, 8.66, 21.316], [1.115, 0.761, 17.646], [9.939, 6.135, 21.499], [8.176, 0.929, 18.217], [2.866, 7.332, 17.83], [1.188, 5.815, 23.314], [2.939, 6.135, 21.498], [1.186, 3.376, 23.254], [6.439, 6.136, 21.506], [4.673, 10.02, 19.517], [2.933, 3.405, 21.304], [9.937, 4.664, 22.883], [4.67, 7.507, 19.651], [9.939, 8.656, 21.313], [10.075, 7.448, 17.594], [10.005, 3.599, 19.106], [2.935, 4.665, 22.885], [4.688, 2.001, 21.792], [8.162, 2.274, 19.671], [7.013, 7.57, 13.369], [6.44, 9.918, 22.897], [4.713, 2.229, 19.519], [1.188, 2.0, 21.785], [6.417, 8.91, 19.239], [1.192, 8.626, 23.262], [8.188, 3.377, 23.257], [9.934, 3.406, 21.3], [10.034, 5.618, 15.548], [4.71, 6.166, 17.985], [9.923, 8.79, 19.224], [1.138, 7.515, 19.687], [6.437, 3.409, 21.306], [6.439, 0.886, 21.507], [8.191, 8.628, 23.27], [2.792, 1.938, 17.684], [5.089, 1.417, 15.922], [6.437, 4.666, 22.89], [6.408, 3.748, 19.264], [2.982, 8.812, 19.247], [8.199, 10.027, 19.636], [8.194, 0.569, 23.318], [8.091, 6.186, 17.974], [1.2, 9.977, 19.147], [4.689, 4.8, 19.558], [5.328, 3.841, 15.303], [4.545, 9.346, 14.758], [2.948, 8.659, 21.311], [8.258, 7.502, 19.602], [8.19, 7.254, 21.798], [9.468, 9.682, 13.561], [7.74, 10.392, 11.774], [5.988, 9.025, 13.679], [6.278, 5.847, 14.62], [9.725, 9.006, 15.621], [8.189, 4.765, 19.455], [8.172, 6.339, 15.86], [1.15, 10.049, 16.003], [7.075, -0.041, 14.254], [4.444, 6.49, 15.844], [2.929, 8.467, 15.76], [3.205, 4.715, 15.226], [1.451, 5.832, 16.16], [3.486, 4.539, 17.435], [1.172, 2.324, 19.656], [6.552, 2.454, 17.62], [1.198, 6.346, 18.05], [9.584, 10.094, 17.604], [4.699, 1.106, 13.64], [9.16, 7.57, 12.444]]}, "run_times": ["melt and quench of 2 cells with the learned potential PET-MAD, 64 runs (164 atoms): 2,820 to 4,438 s each on 4 vCPUs (AMD EPYC, Intel Xeon).", "r²SCAN relaxation in VASP, 128 runs (164 atoms): 998 to 4,667 s each on 16 vCPUs (AMD EPYC, Intel Xeon).", "HSE06 single point in VASP, 4 runs (164 atoms): 1,735 to 1,908 s each on 16 vCPUs (AMD EPYC, Intel Xeon)."]}